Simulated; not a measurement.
{"formula": "SrAu9Al2", "space_group": "I4_1/amd", "property": "Mössbauer parameters", "of": {"nucleus": "197Au"}, "method": {"name": "r²SCAN", "program": "dft", "known_error": "Those of linear gold(I) were 11 to 38% too small, and those of square-planar gold(III) up to 1.9 mm/s off, most of all where the measured one is near zero."}, "notes": ["Spin–orbit coupling is left out, which can move the gradients at and beside Au. In our tests it moved some heavy elements' by next to nothing, and Bi's in Bi₂Se₃ by over half."], "structure": {"origin_choice": 2, "cell": {"a": 11.241, "c": 7.186}, "sites": [["Sr", "4a", 0, 0.75, 0.125], ["Au", "4b", 0, 0.25, 0.375], ["Au", "32i", 0.1208, 0.0499, 0.1832], ["Al", "8d", 0, 0, 0.5]], "relaxed_in": "r²SCAN", "starting_structure": "a calculated one from the Alexandria database"}, "values": {"sites": {"Au1": {"isomer_shift_mm_per_s": null, "quadrupole_splitting_mm_per_s": 0.61, "Vzz_1e21_V_per_m2": 5.73, "asymmetry": 0, "Vzz_axis": "along c"}, "Au2": {"isomer_shift_mm_per_s": null, "quadrupole_splitting_mm_per_s": -0.85, "Vzz_1e21_V_per_m2": -7.64, "asymmetry": 0.53, "Vzz_axis": "at 44° to its shortest bond (to Al)"}}}, "ground_state": {"method": "r²SCAN", "program": "dft", "energy_above_hull_meV_per_atom": 21, "magnetic_order": "none"}, "notes_on_the_results": {"notes": ["The parameters are for atoms at rest. Velocities are for the γ ray of 77.3 keV. The splitting has the sign of eQVzz, for the ground level's tabulated quadrupole moment Q of +547 mb (Stone, IAEA, INDC(NDS)-0833, 2021). A site's number counts its element's sites in the structure's order.", "At Au1 the isomer shift comes out as −0.06 mm/s.", "At Au2 the isomer shift comes out as +1.49 mm/s.", "By Löwdin's projections in the DFT code, Au1's d orbitals hold 9.71 electrons, and dxy + dx²−y² − (dxz + dyz)/2 − dz² is −0.04, with z along the axis of Vzz; Au2's d orbitals hold 9.70 electrons, and dxy + dx²−y² − (dxz + dyz)/2 − dz² is +0.01, with z along the axis of Vzz. These counts move charge from anions to cations, so they compare only between sites with like neighbours, and to about 0.03 electron. A positive imbalance makes Vzz more positive, but uneven p orbitals, which aren't counted, often outweigh it.", "The isomer shift is against a source in Pt, from the density at the nucleus by a straight line that is fitted to the measured shifts of 12 sites. It misses those by nearly a fifth of their range, so the shift isn't given as a value."]}, "run_times": {"this_property": ["r²SCAN single point with electric field gradients (24 atoms, 384 k-points): 4.9 min on 4 vCPUs (Intel Xeon).", "r²SCAN single point with electric field gradients on a coarser k-mesh as a check (24 atoms, 256 k-points): 2.4 min on 4 vCPUs (Intel Xeon).", "r²SCAN single point (24 atoms, 256 k-points): 33 s on 16 vCPUs (Intel Xeon).", "Together these used 38 vCPU-minutes."]}}